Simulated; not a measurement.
{"formula": "MnSc2VO6", "space_group": "P1", "property": "lattice thermal conductivity", "of": {"temperature_K": 300}, "method": {"name": "the phonons' Boltzmann equation with three-phonon, four-phonon and isotope scattering but none by spins, and wave-like tunnelling between branches, on forces from r²SCAN+U", "program": "The DFT code, phono3py 4.13 and FourPhonon 1.3, with our own scripts for the force constants", "known_error": "In our test of r²SCAN near 300 K on 44 crystals that are bonded in three dimensions, it lay typically 13% above single crystals' measured values and 50% above polycrystals', and one in ten was off by a factor of 2. None of those was a metal or a magnet, or held hydrogen."}, "notes": ["The crystal is taken as perfectly ordered, and any mixing of its elements on one kind of site, as in a solid solution, would usually lower the conductivity, and greatly if their masses differ widely.", "The conductivity is a mean over directions, for the perfect lattice as it is at 0 K, whether or not that survives to this temperature.", "The force constants were fitted to the forces in 142 randomly displaced supercells, with Born charges found by perturbation theory with PBEsol+U, on the crystal as relaxed in that, with a U of 3.9 eV on Mn and 2.4 eV on V.", "The forces are those of the antiferromagnetic state that was calculated, at 0 K. Heat that the spins carry is left out, and so is their scattering of phonons. That scattering would lower the lattice's part, above all where the spins are disordered. In our test at 300 K, MnF₂, MnO and MnTe, and NiO and Fe₂O₃ with a U, came out at 0.7 to 1.4 times their measured conductivities, but Cr₂O₃ at 3.4 times.", "The strongest bonds set the cubic forces' share, which says little of a loosely held atom.", "The carriers' medians are weighted by the heat that each mode carries, and that of the free path needn't be the product of the other two. These medians follow whichever modes still carry the heat, so more scattering can raise them.", "Branches are counted from the lowest at each wavevector.", "The phonons' mesh has 1,089 wavevectors, and a listed mode's share of the heat is that of all its equivalent wavevectors together. The modes nearest Γ also stand for the longer waves that the mesh misses, so their shares, and those of the lowest frequencies, depend on the mesh.", "Tunnelling between branches is in the conductivity, and is left out of the shares of the heat and of the medians.", "An element's sites are numbered in the order in which the structure lists them.", "The heat capacity and the diffusivity too are the vibrations' alone.", "Wavevectors q are in the reciprocal axes of the conventional cell.", "The remaining notes are on the crystal's structure and ground state.", "In our tests on oxides, the gap in r²SCAN with a U missed measured ones by 0.5 eV on average, and was about as often too wide as too narrow.", "r²SCAN+U can choose the wrong magnetic order, or give one to a crystal that really has none."], "structure": {"cell": {"a": 5.204, "b": 5.241, "c": 5.567, "alpha": 61.95, "beta": 62.65, "gamma": 60.47}, "sites": [["Mn", "1a", 0, 0, 0], ["Sc", "1a", 0.2139, 0.2097, 0.3533], ["Sc", "1a", 0.7119, 0.7239, 0.8461], ["V", "1a", 0.5074, 0.5161, 0.4639], ["O", "1a", 0.1297, 0.788, 0.6538], ["O", "1a", 0.3194, 0.6021, 0.1805], ["O", "1a", 0.4046, 0.1402, 0.659], ["O", "1a", 0.5982, 0.9034, 0.1695], ["O", "1a", 0.7659, 0.4277, 0.6476], ["O", "1a", 0.8923, 0.3235, 0.1731]], "relaxed_in": "r²SCAN+U (U = 1.7 eV on Mn and 1 eV on V)", "starting_structure": "a calculated one from the Alexandria database"}, "values": {"conductivity_W_per_m_K": 7.5, "conductivity_by_axis_W_per_m_K": {"a": 8.0, "b": 7.5, "c": 7.4}, "principal_conductivities_W_per_m_K": [6.9, 7.4, 8.2], "isotopically_pure_conductivity_W_per_m_K": 7.5, "conductivity_in_100_nm_grains_W_per_m_K": 4.7, "conductivity_by_axis_within_one_100_nm_grain_W_per_m_K": {"a": 5.0, "b": 4.8, "c": 4.7}, "frequency_below_which_heat_is_carried_in_100_nm_grains_cm-1": {"50%": 97, "90%": 221}, "percent_of_heat_by_the_lowest_three_branches_in_100_nm_grains": 77, "lattice_thermal_diffusivity_mm2_per_s": 2.6, "isochoric_heat_capacity_MJ_per_m3_K": 2.87, "heat_carriers": {"median_free_path_nm": 49, "median_speed_km_per_s": 4.0, "median_lifetime_ps": 10, "percent_of_heat_capacity_that_carries_half_the_heat": 0.5}, "frequency_below_which_heat_is_carried_cm-1": {"50%": 72, "90%": 182}, "percent_of_heat_by_frequency_cm-1": {"0 to 50": 21, "50 to 75": 31, "75 to 100": 16, "100 to 125": 13, "125 to 150": 5, "150 to 175": 3, "175 to 200": 3, "200 to 225": 2, "225 to 250": 1, "over 250": 5}, "percent_of_heat_by_branch": {"1": 26, "2": 34, "3": 26, "4": 2, "5": 2, "6": 2, "7 to 30": 8}, "modes_that_carry_the_most_heat": [{"branch": 3, "at": "q = (0, 0, 1/9)", "equivalent_wavevectors": 2, "frequency_cm-1": 58, "speed_km_per_s": 7.2, "lifetime_ps": 30, "percent_of_heat": 2.9}, {"branch": 3, "at": "q = (1/11, 0, 0)", "equivalent_wavevectors": 2, "frequency_cm-1": 59, "speed_km_per_s": 8.2, "lifetime_ps": 25, "percent_of_heat": 2.8}, {"branch": 3, "at": "q = (1/11, 1/11, 1/9)", "equivalent_wavevectors": 2, "frequency_cm-1": 63, "speed_km_per_s": 8.2, "lifetime_ps": 23, "percent_of_heat": 2.8}, {"branch": 3, "at": "q = (0, 1/11, 0)", "equivalent_wavevectors": 2, "frequency_cm-1": 56, "speed_km_per_s": 7.9, "lifetime_ps": 25, "percent_of_heat": 2.6}, {"branch": 1, "at": "q = (1/11, 1/11, 0)", "equivalent_wavevectors": 2, "frequency_cm-1": 34, "speed_km_per_s": 4.4, "lifetime_ps": 72, "percent_of_heat": 2.3}, {"branch": 2, "at": "q = (1/11, 1/11, 0)", "equivalent_wavevectors": 2, "frequency_cm-1": 37, "speed_km_per_s": 4.4, "lifetime_ps": 69, "percent_of_heat": 2.2}, {"branch": 2, "at": "q = (1/11, 0, 1/9)", "equivalent_wavevectors": 2, "frequency_cm-1": 38, "speed_km_per_s": 4.2, "lifetime_ps": 62, "percent_of_heat": 1.8}, {"branch": 1, "at": "q = (0, 1/11, 1/9)", "equivalent_wavevectors": 2, "frequency_cm-1": 36, "speed_km_per_s": 4.1, "lifetime_ps": 66, "percent_of_heat": 1.8}], "heat_capacity_weighted_anharmonic_linewidth_percent_of_frequency": 2.1, "cubic_forces_at_classical_thermal_displacements_percent_of_harmonic": 16, "four_phonon_percent_of_heat_carrying_phonons_scattering": 5, "tunnelling_percent_of_conductivity": 6}, "ground_state": {"method": "r²SCAN+U", "program": "dft", "energy_above_hull_meV_per_atom": 46, "magnetic_order": "antiferromagnetic"}, "notes_on_the_results": {"notes": ["The direction of the lowest principal value lies 36° from the normal to a and c.", "The conductivity would be 5% higher without four-phonon scattering, and unchanged in the relaxation-time approximation.", "Our own correction for the longest sound waves, which phono3py's mesh samples poorly, gives 15% of the conductivity.", "The grains' walls are taken to scatter every phonon. The conductivity in grains includes 0.44 W/(m K) of tunnelling, which was calculated again with the walls' scattering added to the modes' widths. The values by axis within one grain include tunnelling.", "Tunnelling isn't calculated again for the mean values without four-phonon scattering and with one isotope of each element, but is held at 0.44 W/(m K).", "By the fitted force constants, the lowest optical mode at Γ is 158 cm⁻¹, with 62% of its kinetic energy on Mn, 16% on Sc (11% on Sc2) and 13% on O; and the lowest mode of the waves that double the cell, at q = (1/2, 1/2, 1/2), is 110 cm⁻¹, with 30% of its kinetic energy on Mn, 27% on O, 26% on Sc (16% on Sc2 and 10% on Sc1) and 17% on V. A mode can be low because its atoms are heavy, so these shares needn't show which atom is held most loosely.", "A separate calculation of its harmonic spectrum, by frozen waves, found no imaginary mode at its own wavevectors."]}, "run_times": {"this_property": ["Drawing of randomly displaced supercells: 4 s on 4 vCPUs (AMD EPYC).", "r²SCAN+U single point, 146 runs (spin-polarised): from 34 s (80 atoms, 2×2×2 k-mesh) to 6.0 min (100 atoms, 9 k-points) on 16 vCPUs (AMD EPYC), summing to 3.6 h.", "PBEsol+U single point, 4 runs (20 atoms, spin-polarised): from 11 s (24 k-points, light settings) to 24 s (48 k-points) on 4 vCPUs (AMD EPYC), summing to 76 s.", "PBEsol+U single point (20 atoms, 168 k-points, spin-polarised): 26 s on 16 vCPUs (AMD EPYC).", "PBEsol+U search for the lowest filling of the orbitals, 2 runs (20 atoms, 12 k-points, spin-polarised, light settings): 9 to 40 s each on 4 vCPUs (AMD EPYC).", "PBEsol+U relaxation (20 atoms, 48 k-points, spin-polarised, 7 steps): 19 s on 16 vCPUs (AMD EPYC).", "PBEsol+U single point with band energies, 3 runs (20 atoms, 168 k-points, spin-polarised): from 21 s (bands at 15 k-points) to 41 s (bands at 156 k-points) on 16 vCPUs (AMD EPYC), summing to 92 s.", "PBEsol+U DFPT permittivity and Born charges with their ground state (20 atoms, 96 k-points, further k-points of its own for the field's response, spin-polarised): 84 s on 16 vCPUs (AMD EPYC).", "phono3py and FourPhonon, phonon Boltzmann transport with three-phonon scattering and randomly sampled four-phonon processes, after a fit of force constants to given forces (10 atoms, 1,089 three-phonon q-points): 27 min on 16 vCPUs (AMD EPYC).", "Together these used 66 vCPU-hours."]}}